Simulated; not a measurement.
{"formula": "NaSi17", "space_group": "Fd-3m", "property": "orbital make-up of the electronic states", "method": {"name": "r²SCAN, with Löwdin's projections of the states", "program": "our DFT code", "known_error": "In our tests on 61 crystals, our DFT code and VASP agreed within 0.05 eV on a centre and 1 point on a share nine times in ten, but another choice of orbitals often changes a share by 10 to 60% of itself, and typically moves a centre by 0.1 eV, or by 0.3 for an early metal's d and 0.7 for a metal's p."}, "notes": ["Our DFT code projects the states on free atoms' orbitals, made orthogonal by Löwdin's method, and our own script averages over energy, so counts and shares are approximate.", "A shell's centre is the mean energy of the middle 80% of its filled states, over all its element's atoms, and its marks are the means around their 10% and 90% points. Its count includes its share of the bonds, so a formally empty shell has one too.", "Energies are from the Fermi level, and states are counted down to −17 eV. A shell may have gaps between its marks, so its centre is a mean and needn't be a level. Weight in a distant band can pull a mark far out, and the centre too.", "Densities of states are of both spins, and are converged to about 5%, except beside narrow peaks and in dips. Those at the Fermi level are averaged over about 0.1 eV, so beside a steep edge they take in its tail.", "The rest of the states lies in shells that aren't named, such as most elements' outer s, or in no orbital, as between the atoms. Most metals' empty p shells aren't projected on, so their neighbours' counts and shares take in part of that weight."], "structure": {"origin_choice": 2, "cell": {"a": 14.663}, "sites": [["Na", "8a", 0.125, 0.125, 0.125], ["Si", "8b", 0.375, 0.375, 0.375], ["Si", "32e", 0.2828, 0.2828, 0.2828], ["Si", "96g", 0.0672, 0.0672, 0.8708]], "relaxed_in": "r²SCAN", "starting_structure": "a calculated one from the Open Quantum Materials Database"}, "values": {"filled_shells": {"Si 3p": {"electrons_per_atom": 2.8, "centre_eV": -4.14, "lower_mark_eV": -9.1, "upper_mark_eV": -1.8}}, "states_at_the_fermi_level_per_eV_per_atom": 0.13, "mean_states_per_eV_per_atom_in_ranges_from_the_fermi_level": {"−1.5 to 0 eV": 0.039, "−0.3 to 0 eV": 0.18, "0 to 0.3 eV": 0.15, "0 to 1.5 eV": 0.29}, "shares_at_the_fermi_level_percent": {"Si 3p": 64, "the rest": 36}, "states_at_the_fermi_level_per_eV_per_atom_of_its_element": {"Si 3p": 0.091}}, "ground_state": {"method": "r²SCAN", "program": "our DFT code", "energy_above_hull_meV_per_atom": 63, "magnetic_order": "none"}, "notes_on_the_results": {"notes": ["Within 1.5 eV of the Fermi level the density of states, per eV and atom and averaged over about 0.1 eV, is highest (0.45) at +1.45 eV. Unaveraged, it is under 0.002, as in a gap or a very light band, from about −1.42 to −0.32 eV.", "The remaining notes are on the crystal's structure and ground state.", "The ground state's Fermi level lies about 0.3 eV above a gap of about 1.2 eV, with 2 electrons between them for every 36 atoms."]}, "run_times": {"this_property": ["Our DFT code, r²SCAN single point with density of states (36 atoms, 5×5×5 k-mesh, 8×8×8 k-mesh for the density of states): 45 s on 16 vCPUs (Intel Xeon)."]}}